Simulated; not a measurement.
{"formula": "(C4H4N2)(C2I2F4)", "space_group": "P-1", "property": "band gap under pressure", "method": {"name": "r²SCAN+rVV10, from cells of slightly less and more volume with the shape and atoms relaxed, at 0 K", "program": "dft", "known_error": "In our tests of r²SCAN on nine mostly stiff crystals without moments, the gap's dE/d ln V was on average 1.0 eV from the measured one and its dE/dP 7 meV per GPa, though a soft crystal's error per GPa can be many times that."}, "notes": ["Its molecules, chains or layers are only weakly bound to one another, so the modulus, and any slope per GPa, is rough.", "The slopes leave out spin–orbit coupling, which can change them.", "The remaining notes are on the crystal's structure and ground state.", "In a crystal of molecules, the gap in r²SCAN+rVV10 was typically 35 to 45% narrower than by G₀W₀ in our tests."], "caution": "Some of these results are doubtful; see the notes after them.", "structure": {"cell": {"a": 6.19, "b": 6.251, "c": 7.39, "alpha": 106.9, "beta": 109.63, "gamma": 93.26}, "sites": [["C", "2i", 0.0092, 0.3819, 0.0105], ["C", "2i", 0.3628, 0.0764, 0.601], ["C", "2i", 0.4315, 0.1963, 0.4924], ["H", "2i", 0.2508, 0.1399, 0.6829], ["H", "2i", 0.3723, 0.355, 0.4863], ["N", "2i", 0.431, 0.8797, 0.6084], ["I", "2i", 0.2016, 0.7057, 0.8282], ["F", "2i", 0.0598, 0.7732, 0.1774], ["F", "2i", 0.2339, 0.3751, 0.1101]], "relaxed_in": "r²SCAN+rVV10", "starting_structure": "a measured one from the Crystallography Open Database"}, "values": {"gap_slope_with_pressure_meV_per_GPa": -65.4, "gap_slope_with_log_volume_eV": 0.68, "least_direct_gap_slope_with_log_volume_eV": 0.12, "hydrostatic_bulk_modulus_GPa": 10.4}, "ground_state": {"method": "r²SCAN+rVV10", "program": "dft", "energy_above_hull_meV_per_atom": 342, "band_gap_eV": 3.42, "band_gap_with_spin_orbit_eV": 3.32, "magnetic_order": "none"}, "notes_on_the_results": {"notes": ["With 2% less and more volume (steps of 0.02 in ln V), and the shape and atoms relaxed, the pressure changes by +0.23 and −0.19 GPa, which is a bulk modulus of 10.4 GPa. Each 1% of volume changes a by 0.23%, b by 0.52% and c by 0.06%, and the angles too.", "The r²SCAN+rVV10 gap changes by −14 meV when squeezed and by +13 meV when stretched, so dE/d ln V is 0.68 eV and dE/dP is −65.4 meV per GPa.", "The least direct gap changes by −2 meV when squeezed and by +3 meV when stretched, so its dE/d ln V is 0.12 eV and its dE/dP is −11.3 meV per GPa.", "A slope of under 1 eV in the volume is within the method's error, so even its sign is unsure.", "The remaining notes are on the crystal's structure and ground state.", "Its volume ends 7% smaller than in the measured structure from which it began. The calculation leaves out thermal and zero-point expansion."]}, "run_times": {"this_property": ["r²SCAN+rVV10 relaxation in a fixed cell, 11 runs (18 atoms, 180 k-points): from 21 s (1 step) to 88 s (7 steps) on 16 vCPUs (Intel Xeon), summing to 9.7 min.", "r²SCAN+rVV10 single point with band energies, 3 runs (18 atoms, bands at 78 k-points): from 8 s (45 k-points) to 17 s (36 k-points) on 16 vCPUs, summing to 36 s.", "Together these used 2.8 vCPU-hours."]}}